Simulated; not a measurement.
{"material": "PdSn₂ with Sb on 3 of 16 Sn sites", "family": "alloyed compounds of solder joints and wire bonds", "design": {"compound": "PdSn2", "pad_additive": "none", "pad_percent": 10, "solder_additive": "Sb", "solder_percent": 20}, "formula": "Pd8Sn13Sb3", "started_from": "a measured structure of the plain compound (Solid State Sciences 6, 147, 2004; Crystallography Open Database 1536200)", "space_group_of_that_start": "I4_1/acd", "method": "r²SCAN, at 0 K, with the cell and atoms relaxed and without spin–orbit coupling", "check_against_measurements": {"summary": "For plain compounds the change of volume passed its check against diffraction, where differences between two missed by 1.6 percentage points (root mean square, 106 crystals), or 2.1 for those of Fe and Co (19). So did an additive's effect on it in alloys without Fe or Co, missing by 0.8 in 10 series. The heat was compared with calorimetry on 52 crystals, and on 11 additions, whose effects it missed by 3.7 kJ for each mole of atoms, against a bar of 2.5, and the energy above rivals is unchecked.", "properties": {"change of volume": {"bar": "missed, with an error in an additive's effect of 1.01 percentage points in alloys with Fe or Co, the only ones that missed, against a bar of 1 and 1.7 for predicting no change", "least_change_taken_as_resolved": "2.2 percentage points"}, "heat of reaction": {"bar": "missed, with an error in a change of 11 kJ for each mole of atoms, against a bar of 8 and 27 for predicting no change", "least_change_taken_as_resolved": "11.1 kJ/mol of atoms"}}}, "warnings": "The compound is in the lowest of the ordered structures that were tried, which isn't always the one that is known, and it may form only when hot or under pressure. Most measured compounds of Cu, Ni, Fe and Co give out more heat than is calculated, so a positive heat needn't mean that one doesn't form. The rivals are the elements and a list of binary compounds, calculated in the same way, with no solid solutions or ternary compounds. Phonons aren't tested.", "volume_change_on_forming_from_the_solid_elements_percent": -7.21, "heat_of_formation_kJ_per_mole_of_atoms": -35.85, "energy_above_its_rivals_kJ_per_mole_of_atoms": 3.34, "rivals_lowest_mixture_by_shares_of_the_atoms": {"PdSb2": 0.188, "PdSn2": 0.812}, "largest_move_of_an_atom_on_relaxing_angstrom": 0.04, "largest_strain_of_the_cells_shape_percent": 0.2, "passes_the_test_of_stability": true, "test_of_stability": "On relaxing, no atom moves by over 0.6 Å and the cell's shape strains by at most 12%. The crystal also lies at most 5 kJ for each mole of atoms above its rivals, or, if the compound without additives already lies above its own rivals, at most 5 kJ more than that.", "volume_cubic_angstrom_per_atom": 22.135, "density_g_per_cm3": 8.627, "structure_before_relaxing": {"cell_angstrom": [[12.787, -3.2932, 0.0], [12.787, 3.2932, 0.0], [-1.6963, 0.0, 6.3643]], "symbols": ["Pd", "Pd", "Pd", "Pd", "Pd", "Pd", "Pd", "Pd", "Sb", "Sn", "Sb", "Sn", "Sb", "Sn", "Sn", "Sn", "Sn", "Sn", "Sn", "Sn", "Sn", "Sn", "Sn", "Sn"], "fractional_positions": [[0.1917, 0.4417, 0.0667], [0.0583, 0.3083, 0.4333], [0.9417, 0.1917, 0.3167], [0.3083, 0.5583, 0.1833], [0.5583, 0.8083, 0.9333], [0.6917, 0.9417, 0.5667], [0.8083, 0.0583, 0.6833], [0.4417, 0.6917, 0.8167], [0.875, 0.625, 0.2474], [0.375, 0.125, 0.2526], [0.1224, 0.8776, 0.5], [0.1276, 0.8724, 0.0], [0.375, 0.125, 0.7526], [0.875, 0.625, 0.7474], [0.6276, 0.3724, 0.0], [0.6224, 0.3776, 0.5], [0.1578, 0.0922, 0.0328], [0.0922, 0.6578, 0.4672], [0.9078, 0.8422, 0.9672], [0.3422, 0.9078, 0.5328], [0.8422, 0.4078, 0.7172], [0.4078, 0.3422, 0.7828], [0.5922, 0.1578, 0.2828], [0.6578, 0.5922, 0.2172]]}, "structure_after_relaxing": {"cell_angstrom": [[12.7708, -3.2819, -0.0189], [12.7708, 3.2819, -0.0189], [-1.7036, -0.0, 6.3399]], "symbols": ["Pd", "Pd", "Pd", "Pd", "Pd", "Pd", "Pd", "Pd", "Sb", "Sn", "Sb", "Sn", "Sb", "Sn", "Sn", "Sn", "Sn", "Sn", "Sn", "Sn", "Sn", "Sn", "Sn", "Sn"], "fractional_positions": [[0.19281, 0.44287, 0.06928], [0.05913, 0.30783, 0.43301], [0.94076, 0.19396, 0.31736], [0.30754, 0.56005, 0.18316], [0.55713, 0.80719, 0.93072], [0.69217, 0.94087, 0.56699], [0.80604, 0.05924, 0.68264], [0.43995, 0.69246, 0.81684], [0.87539, 0.62411, 0.25322], [0.37544, 0.12464, 0.24642], [0.12786, 0.87214, 0.5], [0.12185, 0.87815, -0.0], [0.37589, 0.12461, 0.74678], [0.87536, 0.62456, 0.75358], [0.62357, 0.37643, -0.0], [0.62756, 0.37244, 0.5], [0.15736, 0.09227, 0.03301], [0.09243, 0.65707, 0.46824], [0.90773, 0.84264, 0.96699], [0.34293, 0.90757, 0.53176], [0.8409, 0.40844, 0.71678], [0.41057, 0.34193, 0.78672], [0.59156, 0.1591, 0.28322], [0.65807, 0.58943, 0.21328]]}, "additives_sites": "One ordered arrangement, the lowest that the learned potential PET-MAD found on relaxing candidates. It also gave the starting volume.", "unused_percentage": "Where the design's additive is \"none\", nothing is added, and the percentage beside it has no effect.", "run_times": ["search of arrangements with the learned potential PET-MAD (24 atoms): 59 s on 16 vCPUs (AMD EPYC).", "r²SCAN relaxation of the cell, 2 runs (24 atoms): 337 to 806 s each on 16 vCPUs (Intel Xeon).", "r²SCAN bands in the DFT code (24 atoms): 142 s on 16 vCPUs (Intel Xeon)."]}